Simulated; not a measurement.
{"formula": "BaEu", "space_group": "P4/nmm", "property": "Bader charges", "method": {"name": "r²SCAN, with Bader's analysis of the density", "program": "our DFT code", "known_error": "In our tests on over 100 crystals, our DFT code's and VASP's mean charges of an element differed by 0.01 e in the median, and by about 0.3 e at most, in perchlorates, where our DFT code's match a calculation with all the electrons."}, "notes": ["A Bader charge is not an oxidation state: in a salt it's usually smaller, and in an alloy it also counts how the atoms share the space.", "Our own script averages the atoms' charges, and gives any maximum of the density on a bond between two like atoms of a non-metal or metalloid to those atoms.", "Electrons between the atoms, as in an electride, count as an atom's unless the density has a maximum there.", "The remaining notes are on the crystal's structure and ground state.", "r²SCAN puts Eu's filled 4f levels too high, which narrows the gap of a compound of divalent Eu or closes it, and its volume can be 5% too small.", "r²SCAN can choose the wrong magnetic order in a metal."], "caution": "The crystal's structure or ground state is in some doubt; see the notes after the results.", "values": {"mean_charges_e": {"Ba": 0.32, "Eu": -0.3}, "mean_basin_volumes_Å3": {"Ba": 55.0, "Eu": 54.1}, "electrons_outside_the_atoms_per_formula_unit": 0.03}, "structure": {"origin_choice": 2, "cell": {"a": 4.224, "c": 12.288}, "sites": [["Ba", "2c", 0.25, 0.25, 0.1479], ["Eu", "2c", 0.25, 0.25, 0.5929]], "relaxed_in": "r²SCAN", "starting_structure": "a calculated one from the Alexandria database"}, "ground_state": {"method": "r²SCAN", "program": "our DFT code", "energy_above_hull_meV_per_atom": 22, "magnetic_order": "antiferromagnetic"}, "notes_on_the_results": {"notes": ["The density has maxima away from the nuclei, whose 0.03 electrons per formula unit belong to no atom.", "The remaining notes are on the crystal's structure and ground state.", "The crystal's relaxation moved far from the starting structure."]}, "run_times": {"this_property": ["Our DFT code, r²SCAN single point with Bader charges (8 atoms, 484 k-points, spin-polarised): 66 s on 16 vCPUs (Intel Xeon)."]}}